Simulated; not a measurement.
{"formula": "KH", "space_group": "Fm-3m", "property": "relaxed structure and ground state", "method": {"name": "SCAN", "program": "VASP 6.6.1", "in_general": "The crystal is relaxed with density functional theory in VASP, a plane-wave PAW code, using SCAN, a meta-GGA functional, with spin. DFT starts from a learned potential's guess (PET-MAD or PET-OMat) where that lies near the starting structure, and from the starting structure too where the guess goes far. A few collinear magnetic orders are tried wherever a moment survives, and the relaxation keeps the starting symmetry unless such an order lowers it. All this is at 0 K, for perfectly ordered crystals, without zero-point energy, spin–orbit coupling, a Hubbard U or long-range dispersion forces. VASP gives the energies, forces and stresses, and our own optimiser moves the atoms and the cell, with the stress corrected for the finite cutoff."}, "structure": {"cell": {"a": 5.626}, "sites": [["K", "4a", 0, 0, 0], ["H", "4b", 0.5, 0.5, 0.5]], "relaxed_in": "SCAN", "starting_structure": "a measured one from the Crystallography Open Database", "before_relaxation": {"space_group": "Fm-3m", "cell": {"a": 5.7}, "sites": [["K", "4a", 0, 0, 0], ["H", "4b", 0.5, 0.5, 0.5]]}}, "values": {"volume_Å3_per_atom": 22.25, "density_g_per_cm3": 1.5, "formation_energy_eV_per_atom": -0.304, "band_gap_eV": 3.86, "least_direct_gap_eV": 3.86, "magnetic_order": "none"}, "measured": ["Measured at an unlisted temperature: a = 5.700 Å (Wyckoff, Crystal Structures, volume 1, 1963; COD 9008653). The relaxed volume is 3.8% smaller."], "notes_on_the_results": {"notes": ["Relaxed KH: space group Fm-3m, 2 atoms in the primitive cell, 22.25 Å³ per atom, 1.50 g/cm³", "Neighbours: K has 6 H at 2.81 Å [KH₆ octahedron]. H has 6 K at 2.81 Å. The shortest K–K distance is 3.98 Å.", "Formation energy: −0.304 eV per atom, from bcc K (space group Im-3m) and H₂ molecules.", "Magnetism: no moments survive from a start with parallel spins.", "Band gap (SCAN): 3.86 eV, direct, at L."]}, "run_times": {"this_calculation": ["VASP, SCAN single point (2 atoms, 5×5×5 k-mesh, spin-polarised, light settings): 19 s on 4 vCPUs (Intel Xeon).", "The learned potential PET-OMat, finite-difference Hessian to precondition DFT's relaxation, 2 runs (2 atoms): 8 to 10 s each on 4 vCPUs (Intel Xeon).", "VASP, SCAN relaxation, 2 runs (2 atoms, 3 steps): 31 s (5×5×5 k-mesh) and 37 s (432 k-points) on 4 vCPUs (Intel Xeon).", "VASP, SCAN single point with band energies (2 atoms, 6×6×6 k-mesh, bands at 104 k-points): 42 s on 4 vCPUs (Intel Xeon).", "Together these used 9.8 vCPU-minutes."]}}